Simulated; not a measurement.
{"formula": "Cs4Au2BiAs", "space_group": "Amm2", "property": "Bader charges", "method": {"name": "r²SCAN+rVV10, with Bader's analysis of the density", "program": "our DFT code", "known_error": "In our tests on over 100 crystals, our DFT code's and VASP's mean charges of an element differed by 0.01 e in the median, and by about 0.3 e at most, in perchlorates, where our DFT code's match a calculation with all the electrons."}, "notes": ["A Bader charge is not an oxidation state: in a salt it's usually smaller, and in an alloy it also counts how the atoms share the space.", "Our own script averages the atoms' charges, and gives any maximum of the density on a bond between two like atoms of a non-metal or metalloid to those atoms.", "The values leave out spin–orbit coupling.", "The remaining notes are on the crystal's structure and ground state.", "With spin–orbit coupling a gap in r²SCAN+rVV10 is usually too narrow, so it needn't be nearer the real one than the gap without."], "caution": "The crystal's structure or ground state is in some doubt; see the notes after the results.", "values": {"mean_charges_e": {"Cs": 0.71, "Au": -0.63, "Bi": -0.72, "As": -0.85}, "mean_basin_volumes_Å3": {"Cs": 39.4, "Au": 34.2, "Bi": 47.3, "As": 37.7}}, "structure": {"cell": {"a": 6.951, "b": 11.383, "c": 7.865}, "sites": [["Cs", "4d", 0, 0.1635, 0], ["Cs", "4e", 0.5, 0.1736, 0.3402], ["Au", "4c", 0.2765, 0, 0.6923], ["Bi", "2a", 0, 0, 0.4429], ["As", "2b", 0.5, 0, 0.9397]], "relaxed_in": "r²SCAN+rVV10", "starting_structure": "a calculated one from the Open Quantum Materials Database"}, "ground_state": {"method": "r²SCAN+rVV10", "program": "our DFT code", "energy_above_hull_meV_per_atom": 3, "magnetic_order": "none"}, "notes_on_the_results": {"notes": ["The remaining notes are on the crystal's structure and ground state.", "Spin–orbit coupling narrows the gap in r²SCAN+rVV10 little, if at all. In our tests on such compounds of Pb, Bi or Po, that gap was typically 20 to 30% narrower than HSE06's, which may itself be too wide."]}, "run_times": {"this_property": ["Our DFT code, r²SCAN+rVV10 single point with Bader charges (8 atoms, 144 k-points): 76 s on 4 vCPUs (Intel Xeon)."]}}